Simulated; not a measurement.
{"stack_from_the_bottom_up": "Mo(110) | about 7.5 S atoms per nm² | Mo(110)", "subject": "The electrical resistance and the adhesion of a join that holds foreign atoms, such as an etch, a precursor or the air leaves, as at the floor of a via in a chip's wiring.", "series": ["Conductors on both sides of about 7.5 S atoms per nm² (what changes is the conductor)", "S between two crystals of Mo(110) (what changes is its amount)", "About 7.5 foreign atoms per nm² between two crystals of Mo(110) (what changes is their element)"], "method": {"structure": "Plane-wave PAW r²SCAN in our DFT code, at 0 K, with a smooth cutoff centred on 450 eV and no spin–orbit coupling. The slab has 80 atoms and 56 Å², with vacuum beyond it and a dipole correction. Its crystals share one plane lattice, at which each bulk was relaxed along the normal. Each lead's outer planes keep that bulk's spacing, and the upper ones move as one block. The rest was relaxed with 14 k-points in the plane and 0.2 eV of Gaussian smearing, without spin.", "search": "The learned potentials PET-MAD-XS and PET-MAD proposed forms, in 1,530 relaxations and short anneals. Those varied each crystal's translation and twin, the foreign atoms' places, and the number of each lead's atoms at its face (by whole formula units), which come from or go to its bulk. 4 of 4 independent searches ended within 0.01 J/m² of PET-MAD's lowest. r²SCAN relaxed 13 forms, and the lowest that kept both leads' crystals whole is given. The faces, their orientation and the repeat were chosen, and the foreign atoms were kept at the join and from forming a gas's molecules, so their loss wasn't tried.", "resistance": "Landauer transmission at zero bias between two semi-infinite perfect crystals, from plane-wave PAW DFT in our DFT code, in r²SCAN, PBEsol and LAK (the meta-GGA of Lebeda, Aschebrock and Kümmel), all on one structure. The junction's potential comes from a slab of 160 atoms, with about 15 Å or more of each crystal, k-points that span 38 Å or more, a Gaussian smearing of 0.1 eV and no search for lower electronic states. Each crystal's potential comes from a bulk run of its own. The plane waves fade out smoothly around 450 eV in r²SCAN, 300 eV in PBEsol and 570 eV in LAK. The conductance per area, G, is averaged over the electrons' energies at 300 K, with the atoms at rest, and is summed over 100 inequivalent k-points in r²SCAN, on a fixed mesh of 14×14. With G₁ and G₂ the perfect crystals' ballistic conductances, the specific resistance is 1/G − (1/G₁ + 1/G₂)/2, a formula that takes the arriving electrons' directions to be randomised. 1 fΩ m² is 10⁻¹⁵ Ω m².", "adhesion": "The work of separation is the least that was found for a cut at the join, with the foreign atoms free to take any place on either face, so a fast crack may need more. The leads' atoms only relax after each such move, though that can rebuild a face. None comes from or goes to the bulk on parting, so the faces keep any vacancies of the join. The potentials relaxed 936 partings, and r²SCAN their best 6. Those came from two independent searches, whose works differed by 0.03 J/m² (1.2%). They tried other places for the foreign atoms only in cuts that ran among them or within about a plane of the nearest, though then from any depth, and only relaxed the other cuts. Each half keeps the stack's plane lattice, and was shaken and relaxed by r²SCAN, with no other search for reconstructions. The energies are single points with 32 k-points and 0.15 eV of smearing, extrapolated to none, each with a search for lower electronic states, which tries other magnetic orders in r²SCAN only. PBEsol and RPBE use r²SCAN's structures, scaled evenly to their own mean volume of the two leads."}, "checks_and_errors": {"resistance": "This method missed its lab check. On sharp joins of 27 pairs of elemental metals, the main method differed from the resistances measured in cold, mostly sputtered multilayers by a factor of 1.8 on average, with 16 too high, and several off by over threefold. A magnet counted by a quarter of the sum of its two spins' resistances. Without the 4 pairs that mix most in those samples the mean factor was 1.6. Where two pairs' measurements differ by over 75%, it ordered them rightly 83% of the time. Through a layer of h-BN it was many orders of magnitude under the one measurement, whose transferred sheet may not have been in clean contact. We found no usable measurement for a conducting liner, a residue or a compound's join. As a second code, SIESTA with TBtrans repeated 88 of our smaller junctions in PBEsol, on the same structures and by the same formula. Of those, 53 had a liner or residue, and 81 were drawn at random. It gave no result on 2 more. It hadn't finished 2 more. Our DFT code's whole resistance differed from SIESTA's by a median 1.9%, and by at most 17%.", "adhesion": "Works of adhesion missed our lab check, on 12 similar pairs, nearly all with Cu. Clean cells at 0 K differed from the measurements, most of which were made hot, by 99% of their size on average (10 too high).", "our_tests_of_these_stacks": "In 12 stacks, longer leads with refined k-points moved the resistance by under 4%, but by 9% through graphene. In eight, denser k-points moved the work by under 1%. The structure is far less sure. Nearly tied forms have differed twofold in resistance. In ten such joins a repeat of 1.6 to 2 times the area, with nearly the same amount, changed the resistance by a median 11% and by up to 33%. It changed the work by a median 11% and by up to 43%, except that the weakest join's doubled. Those changes include any misses of the searches. In 12 drawn at random, a search of twice the effort from another seed ended over 0.01 J/m² lower twice and higher twice, by up to 0.09 J/m² (about 4% of a typical work). ", "limits": "A join with foreign atoms is in the lowest form that was found with the conductors' faces free to rearrange, and not as a process would leave it. Leads of one conductor are aligned or twinned, so their clean join has no ordinary grain boundary and little or no resistance, whereas two conductors' has its own. The repeat is too small for wide islands. Semilocal functionals can make an oxide or a halide conduct too well."}, "layers_in_r²SCAN": {"lower Mo": {"crystal": "bcc", "surface_cells": 8, "principal_strains_in_the_plane_percent": [0.0, 0.0], "strain_along_the_normal_percent": 0.0}, "S": {"atoms": {"S": 4}, "atoms_per_nm2": 7.1, "range_of_their_heights_A": 0.62}, "upper Mo": {"crystal": "bcc", "surface_cells": 8, "principal_strains_in_the_plane_percent": [0.0, 0.0], "strain_along_the_normal_percent": 0.0, "least_angle_between_its_closest_rows_and_those_of_the_crystal_below_deg": 0}, "the_conductor's_atoms_at_the_join_beyond_two_perfect_faces": -4}, "resistance": {"by_method": {"r²SCAN": {"specific_resistance_fOhm_m2": 0.923, "conductance_per_fOhm_m2": 0.5596, "perfect_crystal's_ballistic_conductance_per_fOhm_m2": 1.16, "percent_of_channels_reflected": 51.7, "change_in_the_resistance_on_every_other_k_point_percent": 0.4}, "PBEsol": {"specific_resistance_fOhm_m2": 0.874, "conductance_per_fOhm_m2": 0.5843, "perfect_crystal's_ballistic_conductance_per_fOhm_m2": 1.19, "percent_of_channels_reflected": 51.1, "change_in_the_resistance_on_every_other_k_point_percent": 0.1}, "LAK": {"specific_resistance_fOhm_m2": 0.988, "conductance_per_fOhm_m2": 0.5309, "perfect_crystal's_ballistic_conductance_per_fOhm_m2": 1.12, "percent_of_channels_reflected": 52.5, "change_in_the_resistance_on_every_other_k_point_percent": -1.2}}, "range_across_methods_as_percent_of_their_mean": 12.3, "what_it_adds_to_a_via_of_10_by_10_nm_in_r²SCAN_ohm": 9.23}, "adhesion": {"the weakest cut": {"work_of_separation_J_m2": {"r²SCAN": 2.84, "PBEsol": 3.36, "RPBE": 2.23}, "S_atoms_on_each_half": {"lower": 2, "upper": 2}, "outer_layers_of_each_relaxed_half_ending_at_its_face": {"lower": "8 Mo / 4 Mo + 1 S / 1 S", "upper": "8 Mo / 8 Mo / 2 S"}, "work_functions_of_the_parted_faces_in_r²SCAN_eV": {"lower half": 4.19, "upper half": 4.86}}}, "other_low_forms": [{"r²SCAN_energy_over_the_given_form_J_m2": 0.013, "the_conductor's_atoms_at_the_join_beyond_two_perfect_faces": 4, "r²SCAN_specific_resistance_fOhm_m2": 0.927}, {"r²SCAN_energy_over_the_given_form_J_m2": 0.072, "r²SCAN_specific_resistance_fOhm_m2": 0.979}], "with_copper_for_comparison": {"Cu(111) | about 7.5 S atoms per nm² | Cu(111)": {"specific_resistance_fOhm_m2": {"r²SCAN": 0.894, "PBEsol": 0.839, "LAK": 0.945}, "work_of_separation_J_m2": {"r²SCAN": 1.08, "PBEsol": 1.36, "RPBE": 0.44}, "notes": ["On parting, 6 Cu of the leads moved by over 1 Å (up to 2.5), and the work includes whatever that rebuilding gains."]}}, "bonds_and_charges_in_r²SCAN": {"S": {"its_atoms": {"S": {"atoms": 4, "mean_bader_charge_e": -1.02}}, "their_neighbours": {"S-S": {"shortest_A": 3.02}, "S-Mo": {"shortest_A": 2.37, "within_3.0_A": {"for_each_atom": 6.0, "mean_A": 2.56}}}, "the_leads'_atoms_within_its_range_of_heights": {"Mo": {"atoms": 4, "mean_bader_charge_e": 0.3}}, "the_leads'_atoms_that_it_touches_beyond_that_range": {"Mo": {"atoms": 14, "mean_bader_charge_e": 0.17}}}, "the leads' deeper relaxed planes": {"lower Mo": {"Mo": {"atoms": 9, "mean_bader_charge_e": 0.04}}, "upper Mo": {"Mo": {"atoms": 16, "mean_bader_charge_e": 0.02}}}, "net_bader_charge_e_per_nm2": {"S": -7.3}}, "notes": ["From the bottom up, the repeat's layers of atoms around the S are 8 Mo / 8 Mo / 4 Mo + 4 S (over 0.6 Å) / 8 Mo / 8 Mo, with 2.2, 2.2, 2.2 and 2.2 Å between their mean heights. The plane there that the fewest bonds between the leads' atoms cross has 49% as many as in the lower crystal, counting a bond as fading from 2.81 to 3.14 Å.", "On parting, 2 Mo of the leads moved by over 1 Å (up to 2.0), and the work includes whatever that rebuilding gains."], "structure": {"about": "The relaxed slab. Its first 16 atoms and its next 16 are perfect crystal, which the lower and the upper lead continue.", "cell_A": [[7.7178, 0.0, 0.0], [2.5726, 7.2764, 0.0], [0.0, 0.0, 36.0]], "atoms_A": [["Mo", 5.145, 3.638, 8.728], ["Mo", 5.145, 6.367, 8.728], ["Mo", 2.573, 1.819, 8.728], ["Mo", 2.573, 4.548, 8.728], ["Mo", 0.0, 0.0, 8.728], ["Mo", 7.718, 2.729, 8.728], ["Mo", 7.718, 5.457, 8.728], ["Mo", 5.145, 0.91, 8.728], ["Mo", 6.432, 4.548, 6.5], ["Mo", 3.859, 0.0, 6.5], ["Mo", 3.859, 2.729, 6.5], ["Mo", 3.859, 5.457, 6.5], ["Mo", 1.286, 0.91, 6.5], ["Mo", 1.286, 3.638, 6.5], ["Mo", 9.004, 6.367, 6.5], ["Mo", 6.432, 1.819, 6.5], ["Mo", 8.543, 6.103, 24.283], ["Mo", 5.971, 1.555, 24.283], ["Mo", 5.971, 4.284, 24.283], ["Mo", 5.971, 7.012, 24.283], ["Mo", 3.398, 2.465, 24.283], ["Mo", 3.398, 5.193, 24.283], ["Mo", 0.825, 0.646, 24.283], ["Mo", 8.543, 3.374, 24.283], ["Mo", 7.257, 5.193, 26.511], ["Mo", 4.684, 0.646, 26.511], ["Mo", 4.684, 3.374, 26.511], ["Mo", 4.684, 6.103, 26.511], ["Mo", 2.112, 1.555, 26.511], ["Mo", 2.112, 4.284, 26.511], ["Mo", 9.83, 7.012, 26.511], ["Mo", 7.257, 2.465, 26.511], ["Mo", 6.216, 7.076, 15.409], ["Mo", 3.658, 5.571, 15.366], ["Mo", 8.74, 5.991, 15.414], ["Mo", 6.177, 4.483, 15.374], ["Mo", 2.642, 1.806, 13.231], ["Mo", 2.523, 4.562, 13.167], ["Mo", 0.025, 0.002, 13.188], ["Mo", 7.712, 2.8, 13.203], ["Mo", 7.67, 5.435, 13.092], ["Mo", 5.231, 0.852, 13.277], ["Mo", 5.139, 3.629, 13.1], ["Mo", 5.149, 6.363, 13.092], ["Mo", 3.863, 2.713, 10.948], ["Mo", 3.837, 5.448, 10.955], ["Mo", 1.285, 0.914, 10.957], ["Mo", 1.279, 3.613, 10.974], ["Mo", 9.003, 6.374, 10.954], ["Mo", 6.441, 1.817, 10.978], ["Mo", 6.435, 4.55, 10.909], ["Mo", 3.856, 0.009, 10.952], ["Mo", 2.111, 1.487, 17.585], ["Mo", 2.085, 4.279, 17.588], ["Mo", 9.872, 6.998, 17.611], ["Mo", 7.191, 2.479, 17.543], ["Mo", 7.25, 5.2, 17.691], ["Mo", 4.688, 0.66, 17.682], ["Mo", 4.6, 3.431, 17.509], ["Mo", 4.728, 6.124, 17.694], ["Mo", 0.831, 0.67, 19.802], ["Mo", 8.542, 3.37, 19.824], ["Mo", 8.56, 6.112, 19.826], ["Mo", 5.959, 1.571, 19.832], ["Mo", 5.972, 4.272, 19.829], ["Mo", 5.963, 7.006, 19.871], ["Mo", 3.386, 2.467, 19.802], ["Mo", 3.395, 5.187, 19.826], ["Mo", 9.825, 7.01, 22.053], ["Mo", 7.259, 2.463, 22.05], ["Mo", 7.255, 5.186, 22.067], ["Mo", 4.683, 0.65, 22.054], ["Mo", 4.677, 3.373, 22.054], ["Mo", 4.682, 6.106, 22.051], ["Mo", 2.103, 1.556, 22.056], ["Mo", 2.112, 4.282, 22.052], ["S", 1.467, 0.712, 15.145], ["S", 8.356, 3.574, 15.636], ["S", 6.019, 1.079, 15.702], ["S", 3.802, 3.204, 15.079]]}, "run_times": ["r²SCAN relaxation of a bulk crystal, in our DFT code (1 atoms): 4 s on 8 vCPUs (AMD EPYC).", "r²SCAN relaxation of the bulk crystals on their common plane lattice, in our DFT code (1 atoms): 9 s on 16 vCPUs (AMD EPYC).", "search for the stack's forms with the learned potentials PET-MAD-XS and PET-MAD, 4 runs (80 atoms): 1,330 to 2,045 s each on 16 vCPUs (AMD EPYC, Intel Xeon).", "r²SCAN relaxation of the stack, in our DFT code, 13 runs (79 to 89 atoms): 16 to 44 s each on one H200.", "r²SCAN single point of a strained bulk crystal, in our DFT code (1 atoms): 15 s on 16 vCPUs (AMD EPYC).", "r²SCAN single point, in our DFT code, 4 runs (42 to 88 atoms): 20 to 39 s each on one H200.", "search for the weakest cut with the learned potentials PET-MAD-XS and PET-MAD, 2 runs (80 atoms): 96 to 129 s each on 16 vCPUs (AMD EPYC).", "r²SCAN relaxation of one of the parted halves, in our DFT code, 5 runs (33 to 38 atoms): 49 to 170 s each on 16 vCPUs (AMD EPYC, Intel Xeon).", "r²SCAN relaxation of one of the parted halves, in our DFT code, 7 runs (39 to 47 atoms): 9 to 17 s each on one H200.", "r²SCAN single point, in our DFT code (38 atoms): 482 s on 16 vCPUs (AMD EPYC).", "PBEsol relaxation of a bulk crystal, in our DFT code (1 atoms): 6 s on 8 vCPUs (AMD EPYC).", "PBEsol single point, in our DFT code (38 atoms): 142 s on 16 vCPUs (AMD EPYC).", "RPBE relaxation of a bulk crystal, in our DFT code (1 atoms): 6 s on 8 vCPUs (AMD EPYC).", "RPBE single point, in our DFT code (38 atoms): 256 s on 16 vCPUs (AMD EPYC).", "PBEsol single point, in our DFT code, 2 runs (42 to 80 atoms): 12 to 21 s each on one H200.", "RPBE single point, in our DFT code, 2 runs (42 to 80 atoms): 13 to 19 s each on one H200.", "r²SCAN transmission in our DFT code, 3 runs (160 to 168 atoms): 61 to 70 s each on one H200.", "PBEsol transmission in our DFT code (160 atoms): 68 s on one H200.", "LAK transmission in our DFT code (160 atoms): 78 s on one H200."]}